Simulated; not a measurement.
{"formula": "Tl4NpO5", "space_group": "I4/m", "property": "orbital make-up of the electronic states", "method": {"name": "r²SCAN+U (U = 1 eV on Np), with Löwdin's projections of the states", "program": "dft", "known_error": "We haven't tested it with a U on an f shell, and without a U another choice of orbitals often changes a share by 10 to 60% of itself, and typically moves a centre by 0.1 eV, or by 0.3 for an early metal's d and 0.7 for a metal's p."}, "notes": ["The DFT code projects the states on free atoms' orbitals, made orthogonal by Löwdin's method, and our own script averages over energy, so counts and shares are approximate.", "A shell's centre is the mean energy of the middle 80% of its filled states, over all its element's atoms, and its marks are the means around their 10% and 90% points. Its count includes its share of the bonds, so a formally empty shell has one too.", "What a shell has below the lowest energy that is counted, as in the 2s bands of N, O and F, is left out, so its count can be short.", "Energies are from the valence-band top, and states are counted down to −12 eV, or −17 for Tl 6s. A shell may have gaps between its marks, so its centre is a mean and needn't be a level. Weight in a distant band can pull a mark far out, and the centre too.", "The U lowers the filled states of the shell that it acts on and raises the empty ones, so these figures depend on its size.", "In reality the 5f states of Np are much changed by spin–orbit coupling and by correlation, which are left out, so their figures are only a rough guide.", "The shares of the highest filled and the lowest empty state are means over any states that are degenerate with them. Those within 0.3 eV can differ, since a flatter band nearby can outweigh that state.", "The rest of the states lies in shells that aren't named, such as most elements' outer s, or in no orbital, as between the atoms. Most metals' empty p shells aren't projected on, so their neighbours' counts and shares take in part of that weight.", "The d shell of Np is wide enough to take in part of the neighbours' states, so its weight in the filled states can be too high.", "These states are calculated without spin–orbit coupling, which would split Tl 6p.", "The remaining notes are on the crystal's structure and ground state.", "The ground state's moments on neptunium are the spins alone, without the orbital moments that spin–orbit coupling brings. The real moments on neptunium, and their order, may be quite different, or they may vanish.", "With spin–orbit coupling a gap in r²SCAN+U is usually too narrow, so it needn't be nearer the real one than the gap without.", "r²SCAN+U can choose the wrong magnetic order, or give one to a crystal that really has none."], "caution": "The crystal's structure or ground state is in some doubt; see the notes after the results.", "structure": {"cell": {"a": 9.418, "c": 4.381}, "sites": [["Tl", "8h", 0.1977, 0.4102, 0], ["Np", "2a", 0, 0, 0], ["O", "2b", 0, 0, 0.5], ["O", "8h", 0.1446, 0.8405, 0]], "relaxed_in": "r²SCAN+U (U = 1 eV on Np)", "starting_structure": "a calculated one, made by putting other elements into a structure from the Materials Project or the Crystallography Open Database and relaxing it with the learned potential PET-OMat"}, "values": {"filled_shells": {"Tl 6s": {"electrons_per_atom": 1.7, "centre_eV": -3.79, "lower_mark_eV": -6.1, "upper_mark_eV": -0.8}, "Tl 6p": {"electrons_per_atom": 0.7, "centre_eV": -3.26, "lower_mark_eV": -6.0, "upper_mark_eV": -1.1}, "Np 6d": {"electrons_per_atom": 1.7, "centre_eV": -4.13, "lower_mark_eV": -5.9, "upper_mark_eV": -2.4}, "Np 5f": {"electrons_per_atom": 3.6, "centre_eV": -1.92, "lower_mark_eV": -3.6, "upper_mark_eV": -0.9}, "O 2p": {"electrons_per_atom": 4.6, "centre_eV": -2.64, "lower_mark_eV": -4.9, "upper_mark_eV": -1.1}}, "shares_within_0.3_eV_of_the_valence_band_top_percent": {"O 2p": 55, "Tl 6s": 32, "Np 5f": 5, "Tl 6p": 4, "the rest": 4}, "shares_within_0.3_eV_of_the_conduction_band_bottom_percent": {"Np 5f": 81, "O 2p": 9, "Tl 6p": 7, "Tl 6s": 1, "the rest": 3}, "shares_of_the_highest_filled_state_percent": {"O 2p": 51, "Tl 6s": 35, "Np 5f": 8, "Tl 6p": 2, "the rest": 4}, "shares_of_the_lowest_empty_state_percent": {"Np 5f": 82, "Tl 6p": 10, "O 2p": 4, "Tl 6s": 1, "the rest": 3}}, "ground_state": {"method": "r²SCAN+U", "program": "dft", "energy_above_hull_meV_per_atom": 0, "magnetic_order": "antiferromagnetic"}, "notes_on_the_results": {"notes": ["The remaining notes are on the crystal's structure and ground state.", "The electrons with a U may settle in several states, and this is the lowest that a search found in this cell."]}, "run_times": {"this_property": ["r²SCAN+U single point with density of states (20 atoms, 4×4×4 k-mesh, 567-point k-mesh for the density of states, spin-polarised): 98 s on 16 vCPUs (AMD EPYC)."]}}